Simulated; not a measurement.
{"formula": "KAg5S3", "space_group": "P-62c", "property": "point defect", "of": {"defect": "K on Ag's site", "site": ["Ag", "6h", 0.3574, 0.3579, 0.25]}, "method": {"name": "r²SCAN supercell at one k-point, searched from several starting structures in PBEsol, corrected for its size, and set against HSE06's band edges", "program": "VASP 6.6.1, with our DFT code for the band edges and the permittivity, and pydefect 0.10.1 for the correction"}, "notes": ["An electron that might trap itself beside it wasn't sought. Only the nearest neighbours are listed, so longer bonds may be left out.", "The remaining notes are on the crystal's structure and ground state.", "r²SCAN puts Cu's and Ag's filled d levels too high, so such a compound's gap is typically 0.6 to 1.1 eV too narrow, and can close."], "caution": "Some of these results are doubtful; see the notes after them.", "structure": {"cell": {"a": 13.358, "c": 7.929}, "sites": [["K", "2a", 0, 0, 0], ["K", "4f", "1/3", "2/3", 0.0006], ["Ag", "6g", 0.475, 0, 0], ["Ag", "6h", 0.3085, 0.0036, 0.25], ["Ag", "6h", 0.3574, 0.3579, 0.25], ["Ag", "12i", 0.1541, 0.8208, 0.0004], ["S", "6h", 0.0895, 0.8728, 0.25], ["S", "6h", 0.1167, 0.5397, 0.25], ["S", "6h", 0.449, 0.2239, 0.25]], "relaxed_in": "r²SCAN", "starting_structure": "a measured one from the Crystallography Open Database"}, "values": {"stable_charges": null, "transition_levels": null, "formation_energy_with_fermi_level_at_valence_band_top_eV": null, "formation_energy_with_fermi_level_in_mid_gap_eV": null}, "ground_state": {"method": "r²SCAN", "program": "our DFT code", "energy_above_hull_meV_per_atom": 0, "magnetic_order": "none"}, "notes_on_the_results": {"notes": ["Charges from +2 to −2 were calculated, in a supercell of 108 atoms whose images lie 13.4 Å apart. There, at one mean-value k-point, away from Γ, VASP relaxed 19 defect structures with PBEsol, and then, with r²SCAN, the best at each charge that the defect held. A relaxation stops, often at its first step in the second functional, once it is predicted to gain under 4 meV more in the first or 8 meV in the second, and that gain is counted. One that runs out of steps may have up to 50 meV left. The size correction (after Kumagai and Oba) uses a static permittivity of 8.8 to 10.4 by axis. Of three sites it is on the one that is lowest at a charge of 0, by 0.02 and 0.22 eV in PBEsol. Its other charges were started only there, and on another site its levels may differ. Of the four sites that Ag has, only three were calculated.", "The band edges are HSE06's, by our DFT code, 1.2 eV apart. Aligned by the mean electrostatic potential, HSE06's valence-band top lies 0.45 eV below r²SCAN's, and its conduction-band bottom 0.03 eV below r²SCAN's, whose gap is 0.79 eV with the supercell's settings. Unless it is said below, a deep level stays put while those edges move, so its depth changes by that edge's shift.", "The defect's levels aren't settled, since at a charge of +1, −1 and −2 the whole cell rearranged. Started from the same rearrangement, the perfect supercell gains nothing that matters in PBEsol, so the rearrangement is the defect's own, and reaches too far for this cell.", "The study goes on without counting those runs of the defect, so none of the numbers below is settled. That leaves no calculated state at a charge of +1, −1 and −2, though one there may be stable. It may lie far lower, so any formation energy below may be far too high, and any charge beyond those that were calculated is a guess. The states that are counted give no level in the gap.", "At a charge of 0, it has 3 S at 3.03 to 3.06 Å and 7 Ag at 3.21 to 3.54 Å, where Ag had 3 S at 2.54 to 2.69 Å and 6 Ag at 2.99 Å, and lies 0.7 Å off the site, and 2 Ag atoms have moved 0.8 to 0.9 Å away from the defect's site.", "Formation energy, not settled: 1.02 eV with the Fermi level in mid-gap (1.02 eV at the valence-band top and 1.02 eV at the conduction-band bottom), under the conditions of growth that favour the defect most, with chemical potentials, counted from the elements at 0 K, of −1.83 eV for K and 0.00 eV for Ag, in equilibrium with solid K₂Ag₄S₃ from the Materials Project. Under the conditions that favour it least, it costs 0.70 eV more.", "At a charge of +1, −1 and −2 at least one starting structure didn't settle, or rearranged the whole cell, and is left out."], "on_the_method": {"known_error": "This sort of defect wasn't checked systematically, but donors' levels deeper than 0.1 eV were 0.4 eV from measured ones on average, and anion vacancies' 0.6 eV; formation energies were 0.5 eV off for Schottky and Frenkel pairs, nearly all in halides, and a like calculation of neutral oxygen vacancies was 0.8 eV off."}}, "run_times": {"this_property": ["Our DFT code, r²SCAN single point (54 atoms, 12 k-points): 67 s on 4 vCPUs (Intel Xeon).", "Our DFT code, HSE06 single point, 2 runs (54 atoms, 12 k-points): 7.3 to 8.2 min each on 32 vCPUs (Intel Xeon).", "Our DFT code, r²SCAN single point with band energies (54 atoms, 36 k-points, bands at 4 k-points): 53 s on 16 vCPUs (Intel Xeon).", "Our DFT code, r²SCAN DFPT Γ-point phonons, permittivity and Born charges with their ground state (54 atoms, 36 k-points, 96-point k-mesh for the density and further k-points of its own for the field's response): 31 min on 16 vCPUs (Intel Xeon).", "pydefect, finite-size charge corrections, 14 runs: 1 to 4 s each on 4 vCPUs (AMD EPYC), summing to 30 s.", "Its runs, timed or not, include those on the perfect crystal, and any on an element, but not those behind its hull of competing phases."]}}